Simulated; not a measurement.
{"formula": "RhVO4", "space_group": "I4_1md", "property": "lattice thermal conductivity", "of": {"temperature_K": 300}, "method": {"name": "harmonic phonons by finite displacements in r²SCAN", "program": "Our DFT code for the forces and phonopy 4.13 for the interpolation, with our own scripts for the force constants and sums", "known_error": "In our tests of r²SCAN, 11 of 136 crystals with a measured structure had an imaginary mode, and in 7 crystals whose lowest mode was at 20i to 73i cm⁻¹, VASP's lay within 9 cm⁻¹ of it."}, "caution": "Some of these results are doubtful; see the notes after them.", "values": {"conductivity_W_per_m_K": null}, "structure": {"cell": {"a": 6.483, "c": 5.781}, "sites": [["Rh", "4a", 0, 0, 0], ["V", "4a", 0, 0, 0.5186], ["O", "8b", 0, 0.3096, 0.5218], ["O", "8b", 0, 0.299, 0.9826]], "relaxed_in": "r²SCAN", "starting_structure": "a calculated one from the Alexandria database"}, "ground_state": {"method": "r²SCAN", "program": "our DFT code", "energy_above_hull_meV_per_atom": 24, "magnetic_order": "none"}, "notes_on_the_results": {"notes": ["No conductivity was calculated, since the Boltzmann equation needs every phonon to be real.", "There are imaginary modes at 3 of the 4 wavevectors that were calculated. The lowest calculated mode is 148i cm⁻¹ at Γ. It has 65% of its kinetic energy on V, 20% on O and 15% on Rh, and moves the atoms mostly perpendicular to c. V moves furthest. So the crystal would distort at 0 K, unless zero-point motion prevents it. Heat can make such a structure stable, which harmonic phonons can't show.", "The remaining notes are on the crystal's structure and ground state.", "The crystal lies 24 meV per atom above another structure of this formula, one from our own calculations in space group Cmcm.", "In r²SCAN, a gap as narrow as this crystal's is often half the real one, or less."]}, "run_times": {"this_property": ["Our DFT code, r²SCAN single point (12 atoms, 8×8×8 k-mesh): 20 s on 4 vCPUs (AMD EPYC).", "Our DFT code, r²SCAN single point, 49 runs: from 16 s (12 atoms, 8×8×8 k-mesh) to 51 s (24 atoms, 256 k-points) on 16 vCPUs (AMD EPYC), summing to 29 min.", "Our DFT code, r²SCAN DFPT permittivity and Born charges with their ground state (12 atoms, 7×7×7 k-mesh, further k-points of its own for the field's response): 27 s on 16 vCPUs (AMD EPYC).", "phonopy, phonon spectrum and thermal properties from given force constants (12 atoms): 5 s on 4 vCPUs (AMD EPYC).", "phonopy, phonon density of states from given force constants (12 atoms): 4 s on 4 vCPUs (AMD EPYC).", "Together these used 7.8 vCPU-hours."]}}